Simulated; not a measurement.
{"formula": "MgNiSb", "space_group": "Pnma", "property": "orbital make-up of the electronic states", "method": {"name": "r²SCAN, with Löwdin's projections of the states", "program": "our DFT code", "known_error": "In our tests on 61 crystals, our DFT code and VASP agreed within 0.05 eV on a centre and 1 point on a share nine times in ten, but another choice of orbitals often changes a share by 10 to 60% of itself, and typically moves a centre by 0.1 eV, or by 0.3 for an early metal's d and 0.7 for a metal's p."}, "notes": ["Our DFT code projects the states on free atoms' orbitals, made orthogonal by Löwdin's method, and our own script averages over energy, so counts and shares are approximate.", "A shell's centre is the mean energy of the middle 80% of its filled states, over all its element's atoms, and its marks are the means around their 10% and 90% points. Its count includes its share of the bonds, so a formally empty shell has one too.", "Energies are from the Fermi level, and states are counted down to −12 eV, or −17 for Sb 5s and Sb 5p. A shell may have gaps between its marks, so its centre is a mean and needn't be a level. Weight in a distant band can pull a mark far out, and the centre too.", "Densities of states are of both spins, and are converged to about 5%, except beside narrow peaks and in dips. Those at the Fermi level are averaged over about 0.1 eV, so beside a steep edge they take in its tail.", "The rest of the states lies in shells that aren't named, such as most elements' outer s, or in no orbital, as between the atoms. Most metals' empty p shells aren't projected on, so their neighbours' counts and shares take in part of that weight.", "These states are calculated without spin–orbit coupling, which would split Sb 5p."], "structure": {"cell": {"a": 7.421, "b": 4.188, "c": 7.015}, "sites": [["Mg", "4c", 0.0045, 0.25, 0.2099], ["Ni", "4c", 0.3968, 0.25, 0.9327], ["Sb", "4c", 0.2395, 0.25, 0.5962]], "relaxed_in": "r²SCAN", "starting_structure": "a calculated one from the Open Quantum Materials Database"}, "values": {"filled_shells": {"Ni 3d": {"electrons_per_atom": 9.0, "centre_eV": -1.82, "lower_mark_eV": -3.4, "upper_mark_eV": -0.7}, "Sb 5s": {"electrons_per_atom": 1.7, "centre_eV": -10.11, "lower_mark_eV": -11.2, "upper_mark_eV": -6.0}, "Sb 5p": {"electrons_per_atom": 4.3, "centre_eV": -3.64, "lower_mark_eV": -5.8, "upper_mark_eV": -0.9}}, "states_at_the_fermi_level_per_eV_per_atom": 0.47, "mean_states_per_eV_per_atom_in_ranges_from_the_fermi_level": {"−1.5 to 0 eV": 0.94, "−0.3 to 0 eV": 0.55, "0 to 0.3 eV": 0.41, "0 to 1.5 eV": 0.23}, "shares_at_the_fermi_level_percent": {"Ni 3d": 49, "Sb 5p": 35, "Sb 5s": 2, "the rest": 13}, "states_at_the_fermi_level_per_eV_per_atom_of_its_element": {"Ni 3d": 0.69, "Sb 5s": 0.03, "Sb 5p": 0.5}}, "ground_state": {"method": "r²SCAN", "program": "our DFT code", "energy_above_hull_meV_per_atom": 108, "magnetic_order": "none"}, "notes_on_the_results": {"notes": ["Within 1.5 eV of the Fermi level the density of states, per eV and atom and averaged over about 0.1 eV, is highest (2.25) at −1.45 eV. It stays above half of that from −2.28 to −1.23 eV, which reaches beyond those 1.5 eV. Within 1.5 eV of the Fermi level it is lowest (0.077) at +1.45 eV.", "The remaining notes are on the crystal's structure and ground state.", "The crystal lies 108 meV per atom above another structure of this formula, one from the Materials Project in space group F-43m."]}, "run_times": {"this_property": ["Our DFT code, r²SCAN single point with density of states (12 atoms, 225 k-points, 1,440-point k-mesh for the density of states): 31 s on 16 vCPUs (AMD EPYC)."]}}